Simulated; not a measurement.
{"formula": "Ir4Zn5Ga", "space_group": "C2/m", "property": "Mössbauer parameters", "of": {"nucleus": "193Ir"}, "method": {"name": "r²SCAN", "program": "dft", "known_error": "These runs use's own PAW data, which differ from the ground state's."}, "notes": ["Spin–orbit coupling is left out, which can move the gradients at and beside Ir. In our tests it moved some heavy elements' by next to nothing, and Bi's in Bi₂Se₃ by over half."], "structure": {"cell": {"a": 12.864, "b": 4.235, "c": 5.224, "beta": 106.61}, "sites": [["Ir", "4i", 0.1978, 0, 0.7976], ["Ir", "4i", 0.4063, 0, 0.6046], ["Zn", "2a", 0, 0, 0], ["Zn", "4i", 0.2032, 0, 0.3038], ["Zn", "4i", 0.3953, 0, 0.0917], ["Ga", "2c", 0, 0, 0.5]], "relaxed_in": "r²SCAN", "starting_structure": "a calculated one from the Alexandria database"}, "values": {"sites": {"Ir1": {"isomer_shift_mm_per_s": -1.14, "quadrupole_splitting_mm_per_s": 0.76, "Vzz_1e21_V_per_m2": 4.69, "asymmetry": 0.57, "Vzz_axis": "at 58° to its shortest bond (to Zn)"}, "Ir2": {"isomer_shift_mm_per_s": -1.14, "quadrupole_splitting_mm_per_s": 0.42, "Vzz_1e21_V_per_m2": 2.72, "asymmetry": 0.04, "Vzz_axis": "at 84° to its shortest bond (to Ga)"}}, "mean_isomer_shift_mm_per_s": -1.14}, "ground_state": {"method": "r²SCAN", "program": "dft", "energy_above_hull_meV_per_atom": 84, "magnetic_order": "none"}, "notes_on_the_results": {"notes": ["The parameters are for atoms at rest. Velocities are for the γ ray of 73 keV. The splitting has the sign of eQVzz, for the ground level's tabulated quadrupole moment Q of +751 mb (Stone, IAEA, INDC(NDS)-0833, 2021). A site's number counts its element's sites in the structure's order.", "By Löwdin's projections in the DFT code, Ir1's d orbitals hold 8.48 electrons, and dxy + dx²−y² − (dxz + dyz)/2 − dz² is −0.09, with z along the axis of Vzz; Ir2's d orbitals hold 8.45 electrons, and dxy + dx²−y² − (dxz + dyz)/2 − dz² is −0.07, with z along the axis of Vzz. These counts move charge from anions to cations, so they compare only between sites with like neighbours, and to about 0.03 electron. A positive imbalance makes Vzz more positive, but uneven p orbitals, which aren't counted, often outweigh it.", "The isomer shift is against Ir metal, from the density at the nucleus by a straight line that is fitted to the measured shifts of 7 sites. So few sites make the known error itself unsure, and five of them are complex ions, which we calculated in salts of our own choice."]}, "run_times": {"this_property": ["r²SCAN single point with electric field gradients (10 atoms, 3,120 k-points): 22 s on 16 vCPUs (AMD EPYC).", "r²SCAN single point with electric field gradients on a coarser k-mesh as a check (10 atoms, 1,500 k-points): 1.9 min on 4 vCPUs (Intel Xeon).", "r²SCAN single point (10 atoms, 768 k-points): 18 s on 16 vCPUs (AMD EPYC).", "Together these used 18 vCPU-minutes."]}}